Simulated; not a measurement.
{"formula": "Ba2CaAu", "space_group": "P4mm", "property": "electric field gradients and quadrupole couplings", "method": {"name": "r²SCAN", "program": "dft", "known_error": "In our tests on 74 crystals, none a known magnet or with a U, 83 quadrupole couplings lay typically 10% from the measured ones, but small ones can be far off, and in four salts with nearly degenerate d orbitals Fe's Mössbauer splittings were mostly 1.6 to 3 times too large."}, "notes": ["Spin–orbit coupling is left out, which can move the gradients at and beside Au. In our tests it moved some heavy elements' by next to nothing, and Bi's in Bi₂Se₃ by over half."], "caution": "Some of these results are doubtful; see the notes after them.", "values": {"sites": null}, "structure": {"cell": {"a": 3.917, "c": 10.842}, "sites": [["Ba", "1a", 0, 0, 0], ["Ba", "1b", 0.5, 0.5, 0.3582], ["Ca", "1a", 0, 0, 0.6702], ["Au", "1b", 0.5, 0.5, 0.8087]], "relaxed_in": "r²SCAN", "starting_structure": "a calculated one from the Alexandria database"}, "ground_state": {"method": "r²SCAN", "program": "dft", "energy_above_hull_meV_per_atom": 73, "magnetic_order": "antiferromagnetic"}, "notes_on_the_results": {"notes": ["The run for the nuclei lost most of the crystal's weak moments, so its values aren't those of the magnetic state.", "The gradients are for atoms at rest. Vzz is the tensor's principal value of largest size, in 10²¹ V/m², and η its asymmetry. C_Q is the size of eQVzz/h, for ¹⁹⁷Au, which has spin 3/2 and Q = +547 mb (Stone, IAEA, INDC(NDS)-0833, 2021). A site's number counts its element's sites in the structure's order. None is given as a value, since a gradient at Au didn't settle.", "The gradient at Au didn't settle, since its Vzz of about +0.28 changes by 0.15 on a coarser mesh of k-points.", "Vzz at other sites: Ba1 −4.58, Ba2 −10.8, Ca +1.49.", "At another element's site that isn't called unsure, a coarser mesh of k-points may change the gradient by up to a quarter, or by 0.04 × 10²¹ V/m² where it is small.", "The remaining notes are on the crystal's structure and ground state.", "Only some starts reach its moments, and DFT often gives such a metal moments that the real one lacks, so this one's may not be real."]}, "run_times": {"this_property": ["r²SCAN single point with electric field gradients, 2 runs (8 atoms, spin-polarised, 800 eV cutoff): 3.1 min (512 k-points) and 6.6 min (1,350 k-points) on 16 vCPUs (Intel Xeon)."]}}